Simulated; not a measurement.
{"formula": "TlBeBr3", "space_group": "C2/m", "property": "effective masses", "method": {"name": "r²SCAN+rVV10 without spin–orbit coupling or phonons, as the bare bands' conductivity masses, averaged over each edge's carriers at 300 K", "program": "The DFT code and BoltzTraP2 26.3.1", "known_error": "Without spin–orbit coupling, masses in compounds of Tl, Pb, Bi, Po or At can be far off, and in our tests on two lead chalcogenides were about four times the measured ones or more."}, "notes": ["A carrier's mass is the harmonic mean over directions.", "The distance to the next band is the least at one k-point, among the states within 0.1 eV of the edge.", "Spin–orbit coupling on its heavy atoms can change the masses markedly.", "Coordinates of k are in the reciprocal axes of the conventional cell.", "The remaining notes are on the crystal's structure and ground state.", "Without spin–orbit coupling, the gap in r²SCAN+rVV10 of a halide of Tl or Pb is typically about 10% too narrow.", "With spin–orbit coupling a gap in r²SCAN+rVV10 is usually too narrow, so it needn't be nearer the real one than the gap without."], "caution": "Some of these results are doubtful; see the notes after them.", "values": {"electron_mass_mₑ": 0.52, "electron_masses_by_direction_mₑ": {"along a": 0.38, "along b": 0.51, "normal to the ab plane": 0.89}, "electron_density_of_states_mass_mₑ": 0.54, "effective_density_of_conduction_states_at_300_K_per_cm3": 9.8e+18, "conduction_bottom_at": "zone-boundary point k = (1, 0, 0)", "distance_to_the_next_conduction_band_eV": 0.54, "hole_mass_mₑ": 2.1, "hole_masses_by_direction_mₑ": {"along b": 1.3, "at 20° from the normal to the bc plane": 2.2, "at 20° from c": 5.2}, "hole_density_of_states_mass_mₑ": 4.6, "effective_density_of_valence_states_at_300_K_per_cm3": 2.5e+20, "valence_top_at": "near k = (0.08, 0.5, 0.42)", "distance_to_the_next_valence_band_eV": 0.02}, "structure": {"cell": {"a": 11.22, "b": 9.232, "c": 5.424, "beta": 92.95}, "sites": [["Tl", "4i", 0.1716, 0, 0.7722], ["Be", "4g", 0, 0.3436, 0], ["Br", "4i", 0.3958, 0, 0.2165], ["Br", "8j", 0.1167, 0.2158, 0.2371]], "relaxed_in": "r²SCAN+rVV10", "starting_structure": "a calculated one from the Alexandria database"}, "ground_state": {"method": "r²SCAN+rVV10", "program": "dft", "energy_above_hull_meV_per_atom": 0, "magnetic_order": "none"}, "notes_on_the_results": {"notes": ["HSE06 puts the valence top near k = (0, 0.5, 0.5), so the holes' masses may differ from these.", "The remaining notes are on the crystal's structure and ground state.", "The crystal's strongest bonds, judged by their lengths, formed layers before its relaxation, and now form a three-dimensional network."]}, "run_times": {"this_property": ["r²SCAN+rVV10 single point with band energies, 6 runs (10 atoms, 30 k-points): from 8 s (bands at 320 k-points) to 20 s (bands at 66 k-points) on 16 vCPUs, summing to 82 s.", "r²SCAN+rVV10 single point with band energies (10 atoms, 30 k-points, bands at 1 k-point): 8 s on 4 vCPUs (Intel Xeon).", "BoltzTraP2, band interpolation and Boltzmann transport (10 atoms, 6 bands, 630 irreducible k-points): 33 s on 4 vCPUs (AMD EPYC).", "Together these used 25 vCPU-minutes."]}}